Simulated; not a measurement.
{"material": "R-3m Bi(0001) on Cmcm TaB(010)", "family": "joints between two conductors", "design": {"substrate": "TaB", "film": "Bi", "fit": 1}, "method": "One abrupt interface between two stoichiometric slabs in vacuum, at 0 K, with the film strained to the substrate. Indices are on the axes of each space group's standard setting. Each crystal was relaxed beforehand in r²SCAN+rVV10 in VASP. The learned potential PET-MAD ranked its faces and endings, and with D3 chose the arrangement, and but for magnetic metals and some other magnets set the film's thinning and inner displacements and each slab's far face, which DFT holds as they are. r²SCAN+rVV10 in our DFT code (PAW, 480 eV, dipole correction) relaxed up to 6 Å on each side of the interface, and the same atoms of each slab alone, for up to three pairs of endings. The values are those of the pair with the highest work of separation less the cost of its two cuts, which is the potential's less what the bare slabs gain in DFT.", "check_against_measurements": {"summary": "The works were compared with published values for 30 pairs. The 6 pairs of solid elements, whose values rest on estimated surface energies, were 0.27 J/m² off (root mean square), but the 24 of a metal on a carbide, nitride or boride, mostly measured as liquid drops and then raised by 28% (the median by which the solid metals' calculated surface energies exceed their liquids' measured surface tensions), were 1.3 J/m² too high on average, and their differences hardly beat predicting none (1.15 against 1.26 J/m²). The work functions of 41 faces, nearly all of elements, were 0.31 eV off, and 0.11 eV too low on average. Works between other compounds, and the distance, are unchecked. About a fifth of the library was added after this comparison: most of its magnets, ordered alloys and semimetals, every crystal of over 24 atoms, and those with Pr, Nd or a noble gas.", "properties": {"work of separation": {"bar": "missed, with an error in a change of 1.18 J/m², against a bar of 0.45 and 1.44 for predicting no change", "least_change_taken_as_resolved": "1.45 J/m²"}, "contact potential": {"bar": "missed, with an error in a change of 0.41 eV, against a bar of 0.30 and 0.82 for predicting no change", "least_change_taken_as_resolved": "0.45 eV"}}}, "warnings": ["Nothing tests how far the two crystals would react in time, or whether this interface could be grown. Other faces, endings or oxygen contents can give very different values."], "caution": "Some of these results are doubtful; see the notes after them.", "substrate": {"formula": "TaB", "space_group": "Cmcm", "lattice_lengths_A": [3.273, 8.664, 3.15], "face": "(010)", "cells_in_the_ending": 1, "outer_planes_before_relaxing": "Ta, B at 0.7 Å, B at 1.8 Å, Ta at 2.5 Å", "on_the_relaxed_bare_face": "each element's outermost atom lies at a depth of 0.0 Å for Ta and 0.7 Å for B", "bare_work_function_eV": 4.4}, "film": {"formula": "Bi", "space_group": "R-3m", "lattice_lengths_A": [4.524, 4.524, 12.052], "face": "(0001)", "cells_in_the_ending": 1, "outer_planes_before_relaxing": "Bi, Bi at 1.6 Å", "note": "The lattice lengths are the unstrained crystal's, and the bare levels the strained film's.", "bare_work_function_eV": 4.02}, "fit": "3 cells of Bi(0001) on 5 of TaB(010), with [1-210] along [101], in 51.6 Å² and 78 atoms; the film is strained by +1.2% and −4.2% in the plane and +2.5% along its normal", "values": {"work_of_separation_J_per_m2": 2.6, "shortest_distance_across_A": 2.82, "contact_potential_eV": -0.38}, "standard_errors": {}, "definitions": {"work_of_separation_J_per_m2": "The energy to part the interface into two relaxed slabs, with the film still strained.", "shortest_distance_across_A": "The shortest distance between an atom of the substrate and one of the film.", "contact_potential_eV": "The film's work function less the substrate's, on the bare faces that join."}, "search": ["the learned potential PET-MAD, with D3's dispersion, relaxed 32 placings of 2 pairs of endings, and has a work of separation of 1.76 J/m² for this one", "TaB ends, before relaxing and in one cell of its face, in Ta, B at 0.7 Å, B at 1.8 Å, Ta at 2.5 Å", "Bi ends, before relaxing and in one cell of its face, in Bi, Bi at 1.6 Å"], "other_endings": ["in the same DFT with TaB ending in B, Ta at 0.7 Å, Ta at 2.5 Å, which ranks 1.69 J/m² behind: contact potential −0.89 eV and work of separation 0.81 J/m², with a bare work function of 4.91 eV for TaB and Bi–B nearest across (its joined cell's furthest atom, of B, moved 0.24 Å)"], "bonding": "shortest distance across 2.82 Å (Bi–Ta, the film's atom first); contacts within 1.17 times their covalent radii and 0.7 Å of both atoms' shortest: Bi–Ta 29.1 per nm² at 2.82–3.50 Å", "structure": {"cell_A": [[3.15, 3.273, 0.0], [-9.451, 6.546, 0.0], [0.0, 0.0, 38.4]], "symbols": "Ta B B Ta Ta B B Ta Ta B B Ta Ta B B Ta Ta B B Ta Ta B B Ta Ta B B Ta Ta B B Ta Ta B B Ta Ta B B Ta Ta B B Ta Ta B B Ta Ta B B Ta Ta B B Ta Ta B B Ta Bi Bi Bi Bi Bi Bi Bi Bi Bi Bi Bi Bi Bi Bi Bi Bi Bi Bi", "substrate_atoms": 60, "positions_from_the_learned_potential_A": [[-5.52, 6.55, 7.34], [-3.94, 8.18, 8.1], [-5.51, 8.18, 9.08], [-7.09, 6.54, 9.84], [-5.51, 8.18, 11.64], [-7.09, 6.55, 12.37], [-5.51, 6.55, 13.42], [-7.08, 4.91, 14.14], [-5.51, 6.55, 15.96], [-7.08, 4.91, 16.7], [-5.51, 8.18, 17.65], [-7.1, 6.54, 18.44], [-2.37, 3.27, 7.34], [-0.79, 4.91, 8.1], [-2.36, 4.91, 9.08], [-3.94, 3.27, 9.84], [-2.36, 4.91, 11.64], [-3.94, 3.27, 12.37], [-2.36, 3.27, 13.42], [-0.79, 4.91, 14.14], [-2.36, 3.27, 15.97], [-0.79, 4.91, 16.72], [-2.35, 4.91, 17.69], [-3.91, 3.28, 18.46], [-2.37, 6.55, 7.34], [-3.94, 4.91, 8.1], [-5.51, 4.91, 9.08], [-3.94, 6.54, 9.84], [-5.51, 4.91, 11.64], [-3.94, 6.55, 12.37], [-2.36, 6.55, 13.42], [-3.93, 4.91, 14.14], [-2.36, 6.55, 15.97], [-3.93, 4.91, 16.71], [-5.5, 4.92, 17.72], [-3.92, 6.56, 18.45], [-8.67, 6.55, 7.34], [-7.09, 8.18, 8.1], [0.79, 1.63, 9.08], [2.36, 3.27, 9.84], [0.79, 1.64, 11.64], [2.36, 3.27, 12.37], [-8.66, 6.55, 13.42], [-7.09, 8.18, 14.14], [-8.67, 6.55, 15.96], [-7.09, 8.18, 16.71], [0.79, 1.64, 17.71], [2.37, 3.28, 18.47], [0.79, 3.27, 7.34], [-0.79, 1.63, 8.1], [0.79, 4.91, 9.08], [-0.79, 3.27, 9.84], [-2.36, 1.64, 11.64], [-0.79, 3.27, 12.37], [0.79, 3.27, 13.42], [-0.79, 1.64, 14.15], [0.78, 3.27, 15.97], [-0.79, 1.64, 16.73], [0.77, 4.91, 17.72], [-0.81, 3.26, 18.49], [-2.86, 3.1, 31.06], [-0.41, 3.88, 29.42], [-2.15, 5.8, 26.83], [-2.89, 3.29, 25.15], [-4.83, 5.1, 22.89], [-2.34, 5.98, 21.0], [1.34, 2.01, 31.06], [-5.66, 9.34, 29.42], [-1.1, 1.43, 26.83], [1.32, 2.22, 25.17], [-0.16, 4.36, 22.49], [-0.66, 1.67, 21.05], [-3.91, 7.47, 31.06], [-4.61, 4.97, 29.42], [-6.35, 6.89, 26.83], [-3.91, 7.66, 25.18], [-7.52, 6.61, 22.75], [-5.56, 8.11, 20.42]], "relaxed_positions_A": [[-5.52, 6.55, 7.34], [-3.94, 8.18, 8.1], [-5.51, 8.18, 9.08], [-7.09, 6.54, 9.84], [-5.51, 8.18, 11.64], [-7.09, 6.55, 12.37], [-5.51, 6.55, 13.42], [-7.09, 4.91, 14.16], [-5.52, 6.55, 15.99], [-7.09, 4.92, 16.74], [-5.53, 8.2, 17.73], [-7.09, 6.54, 18.54], [-2.37, 3.27, 7.34], [-0.79, 4.91, 8.1], [-2.36, 4.91, 9.08], [-3.94, 3.27, 9.84], [-2.36, 4.91, 11.64], [-3.94, 3.27, 12.37], [-2.36, 3.27, 13.42], [-0.79, 4.91, 14.15], [-2.36, 3.27, 15.97], [-0.78, 4.91, 16.75], [-2.35, 4.89, 17.7], [-3.94, 3.28, 18.54], [-2.37, 6.55, 7.34], [-3.94, 4.91, 8.1], [-5.51, 4.91, 9.08], [-3.94, 6.54, 9.84], [-5.51, 4.91, 11.64], [-3.94, 6.55, 12.37], [-2.36, 6.55, 13.42], [-3.94, 4.91, 14.15], [-2.36, 6.54, 15.98], [-3.93, 4.89, 16.74], [-5.51, 4.91, 17.73], [-3.91, 6.53, 18.49], [-8.67, 6.55, 7.34], [-7.09, 8.18, 8.1], [0.79, 1.63, 9.08], [2.36, 3.27, 9.84], [0.79, 1.64, 11.64], [2.36, 3.27, 12.37], [-8.66, 6.55, 13.42], [-7.09, 8.18, 14.16], [-8.66, 6.55, 15.99], [-7.09, 8.19, 16.77], [0.78, 1.65, 17.71], [2.35, 3.29, 18.55], [0.79, 3.27, 7.34], [-0.79, 1.63, 8.1], [0.79, 4.91, 9.08], [-0.79, 3.27, 9.84], [-2.36, 1.64, 11.64], [-0.79, 3.27, 12.37], [0.79, 3.27, 13.42], [-0.79, 1.64, 14.15], [0.79, 3.28, 15.98], [-0.79, 1.64, 16.75], [0.79, 4.91, 17.68], [-0.79, 3.28, 18.54], [-3.03, 2.79, 31.46], [-0.58, 3.57, 29.82], [-2.32, 5.49, 27.23], [-3.02, 3.0, 25.57], [-5.15, 5.21, 23.12], [-2.73, 5.19, 20.75], [1.18, 1.7, 31.46], [-5.83, 9.03, 29.82], [-1.27, 1.12, 27.23], [1.2, 1.88, 25.61], [0.69, 4.98, 20.67], [0.92, 1.5, 20.65], [-4.08, 7.16, 31.46], [-4.78, 4.66, 29.82], [-6.52, 6.58, 27.23], [-4.14, 7.2, 25.47], [-8.06, 6.2, 23.29], [-5.17, 7.55, 20.81]], "largest_force_eV_per_A": 0.055}, "notes_on_the_results": {"warnings": ["Bi has few states at its Fermi level, which its faces, strain or doping can therefore move, and it's calculated without spin–orbit coupling.", "The joined cell has rearranged, moving an atom of Bi in Bi by 3.1 Å, and another search could end elsewhere.", "In the joined cell, through much of the slab of Bi, some distances between neighbours have changed by about 0.7 Å beyond any strain, so it may no longer have the structure that is named."]}, "run_times": ["structure search with the learned potential PET-MAD and D3 (78 atoms): 132 s on 16 vCPUs (AMD EPYC).", "r²SCAN+rVV10 relaxation of a slab in our DFT code, 5 runs (18 to 78 atoms): 48 to 760 s each on 16 vCPUs (Intel Xeon).", "r²SCAN+rVV10 single point of a slab in our DFT code, 2 runs (78 atoms): 192 to 205 s each on 60 vCPUs (AMD EPYC).", "r²SCAN+rVV10 single point of a slab in our DFT code, 3 runs (18 to 60 atoms): 82 to 282 s each on 16 vCPUs (AMD EPYC, Intel Xeon)."]}